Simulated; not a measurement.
{"formula": "NaPuVCl6", "space_group": "P-31c", "property": "effective masses", "method": {"name": "r²SCAN+U+rVV10 without spin–orbit coupling or phonons, as the bare bands' conductivity masses, averaged over each edge's carriers at 300 K", "program": "The DFT code and BoltzTraP2 26.3.1"}, "notes": ["A carrier's mass is the harmonic mean over directions.", "The distance to the next band is the least at one k-point, among the states within 0.1 eV of the edge.", "The masses are averaged over magnetic domains.", "A density-of-states mass is that of one band with both spins which would hold as many carriers.", "The moments are held in their order, which a real crystal may have lost at 300 K. Another order, even of nearly the same energy, can halve or double a heavy mass.", "Values are capped at 50 mₑ. A heavier mass is only rough, and the interpolation's noise can make it far too light.", "These masses can depend strongly on the U, and with the same U two codes differed by a quarter in one of our tests. Real carriers in such a crystal may hop as small polarons, which are left out.", "In reality an actinide's 5f bands are much changed by spin–orbit coupling and by correlation, which are left out, so the figures for any edge that is made of them are only a rough guide.", "The remaining notes are on the crystal's structure and ground state.", "A partly filled 5f shell has several states in r²SCAN, and a calculation can end in one that is up to 0.1 eV per atom above the lowest, with another gap and another ranking of the magnetic orders.", "r²SCAN puts the filled 5f levels of plutonium too high and the empty ones too low, so the real gap may be much wider than r²SCAN's, as it was by 1.5 to 2 eV in our tests of three dioxides.", "With spin–orbit coupling a gap in r²SCAN+U+rVV10 is usually too narrow, so it needn't be nearer the real one than the gap without.", "r²SCAN+U+rVV10 can choose the wrong magnetic order, or give one to a crystal that really has none."], "caution": "Some of these results are doubtful; see the notes after them.", "structure": {"cell": {"a": 6.651, "c": 11.989}, "sites": [["Na", "2b", 0, 0, 0], ["Pu", "2c", "1/3", "2/3", 0.25], ["V", "2d", "2/3", "1/3", 0.25], ["Cl", "12i", 0.0266, 0.3618, 0.6289]], "relaxed_in": "r²SCAN+U+rVV10 (U = 1 eV on V)", "starting_structure": "a calculated one from the Alexandria database"}, "values": {"electron_mass_mₑ": "over 50", "electron_masses_by_direction_mₑ": {"in the ab plane": "over 50", "along c": "over 50"}, "electron_density_of_states_mass_mₑ": 17, "effective_density_of_conduction_states_at_300_K_per_cm3": 1.7e+21, "conduction_bottom_at": "L", "distance_to_the_next_conduction_band_of_its_spin_eV": 0.02, "distance_to_the_conduction_bottom_of_the_other_spin_eV": 0.09, "hole_mass_mₑ": "over 50", "hole_masses_by_direction_mₑ": {"in the ab plane": "over 50", "along c": "over 50"}, "hole_density_of_states_mass_mₑ": 14, "effective_density_of_valence_states_at_300_K_per_cm3": 1.3e+21, "valence_top_at": "M", "distance_to_the_next_valence_band_of_its_spin_eV": 0.09, "distance_to_the_valence_top_of_the_other_spin_eV": 0.08}, "ground_state": {"method": "r²SCAN+U+rVV10", "program": "dft", "energy_above_hull_meV_per_atom": 38, "magnetic_order": "ferrimagnetic", "kind_of_order_is_decided_in_this_method": false}, "notes_on_the_results": {"notes": ["Electrons, whose edge lies at L: 130 mₑ in the ab plane and 32000 along c, with a harmonic mean of 200. Their density-of-states mass, that of one band with both spins which would hold as many carriers as all their valleys do, is 16.6 mₑ. At the edge's own wavevector, the next band of its spin lies 0.07 eV higher. Among the states within 0.1 eV of the edge, that vertical distance falls to about 0.02 eV. The other spin's edge lies about 0.09 eV higher.", "Holes, whose edge lies at M: 180 mₑ in the ab plane and 18000 along c, with a harmonic mean of 260. Their density-of-states mass, that of one band with both spins which would hold as many carriers as all their valleys do, is 14.2 mₑ. At the edge's own wavevector, the next band of its spin lies 0.18 eV lower. Among the states within 0.1 eV of the edge, that vertical distance falls to about 0.09 eV. The other spin's edge lies about 0.08 eV lower.", "HSE06 puts the valence top at L, so the holes' masses may differ from these.", "The gap of these bands, 1.04 eV, is well under HSE06's, 2.76, so their edges may be other states than the real ones, or have other shapes.", "The remaining notes are on the crystal's structure and ground state.", "The ground state's moments on plutonium are the spins alone, without the orbital moments that spin–orbit coupling brings. The real moments on plutonium, and their order, may be quite different, or they may vanish.", "A distortion to a lower symmetry strains the crystal by up to 0.4% and shifts atoms by up to 0.01 Å, which is averaged out in the structure that is given."], "on_the_method": {"known_error": "We have no test on magnets or on bands as narrow as its electrons' and holes', whose masses depend strongly on the functional and the U, and whose real carriers often hop as small polarons."}}, "run_times": {"this_property": ["r²SCAN+U+rVV10 single point with band energies, 4 runs (18 atoms, 108 k-points, spin-polarised): from 6.1 min (bands at 62 k-points) to 20 min (bands at 320 k-points) on 16 vCPUs, summing to 45 min.", "BoltzTraP2, band interpolation and Boltzmann transport (18 atoms, 16 bands, 62 irreducible k-points): 5 s on 4 vCPUs (AMD EPYC).", "Together these used 12 vCPU-hours."]}}